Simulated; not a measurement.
{"formula": "U(PO4)F", "space_group": "Pnma", "property": "orbital make-up of the electronic states", "method": {"name": "r²SCAN+U (U = 1 eV on uranium), with Löwdin's projections of the states", "program": "dft", "known_error": "We haven't tested it with a U on an f shell, and without a U another choice of orbitals often changes a share by 10 to 60% of itself, and typically moves a centre by 0.1 eV, or by 0.3 for an early metal's d and 0.7 for a metal's p."}, "notes": ["The DFT code projects the states on free atoms' orbitals, made orthogonal by Löwdin's method, and our own script averages over energy, so counts and shares are approximate.", "A shell's centre is the mean energy of the middle 80% of its filled states, over all its element's atoms, and its marks are the means around their 10% and 90% points. Its count includes its share of the bonds, so a formally empty shell has one too.", "What a shell has below the lowest energy that is counted, as in the 2s bands of N, O and F, is left out, so its count can be short.", "Energies are from the valence-band top, and states are counted down to −12 eV. A shell may have gaps between its marks, so its centre is a mean and needn't be a level. Weight in a distant band can pull a mark far out, and the centre too.", "The U lowers the filled states of the shell that it acts on and raises the empty ones, so these figures depend on its size.", "In reality the 5f states of U are much changed by spin–orbit coupling and by correlation, which are left out, so their figures are only a rough guide.", "The shares of the highest filled and the lowest empty state are means over any states that are degenerate with them. Those within 0.3 eV can differ, since a flatter band nearby can outweigh that state.", "The rest of the states lies in shells that aren't named, such as most elements' outer s, or in no orbital, as between the atoms. Most metals' empty p shells aren't projected on, so their neighbours' counts and shares take in part of that weight.", "The d shell of U is wide enough to take in part of the neighbours' states, so its weight in the filled states can be too high.", "The remaining notes are on the crystal's structure and ground state.", "The ground state's moments on uranium are the spins alone, without the orbital moments that spin–orbit coupling brings. The real moments on uranium, and their order, may be quite different, or they may vanish.", "In our tests on UO₂, CeO₂ and CeF₃, the gap in r²SCAN+U was about 1 to 3 eV too narrow (against the measured gaps in Chen and Kaltsoyannis, J. Phys. Chem. C 126, 11426, 2022; Lukens et al., Chemical Science, 2023; and Itoh et al., Journal of Luminescence, 2009).", "With spin–orbit coupling a gap in r²SCAN+U is usually too narrow, so it needn't be nearer the real one than the gap without.", "r²SCAN+U can choose the wrong magnetic order, or give one to a crystal that really has none."], "caution": "The crystal's structure or ground state is in some doubt; see the notes after the results.", "values": {"filled_shells": {"U 6d": {"electrons_per_atom": 1.3, "centre_eV": -5.53, "lower_mark_eV": -8.1, "upper_mark_eV": -3.1}, "U 5f": {"electrons_per_atom": 2.6, "centre_eV": -0.95, "lower_mark_eV": -4.9, "upper_mark_eV": 0.0}, "P 3p": {"electrons_per_atom": 1.0, "centre_eV": -6.55, "lower_mark_eV": -7.3, "upper_mark_eV": -4.1}, "O 2p": {"electrons_per_atom": 4.9, "centre_eV": -4.23, "lower_mark_eV": -7.5, "upper_mark_eV": -2.1}, "F 2p": {"electrons_per_atom": 5.4, "centre_eV": -4.79, "lower_mark_eV": -6.1, "upper_mark_eV": -3.5}}, "shares_within_0.3_eV_of_the_valence_band_top_percent": {"U 5f": 91, "O 2p": 6, "F 2p": 2, "the rest": 1}, "shares_within_0.3_eV_of_the_conduction_band_bottom_percent": {"U 5f": 91, "O 2p": 5, "F 2p": 1, "U 6d": 1, "the rest": 2}, "shares_of_the_highest_filled_state_percent": {"U 5f": 89, "O 2p": 8, "F 2p": 1, "U 6d": 1, "the rest": 1}, "shares_of_the_lowest_empty_state_percent": {"U 5f": 92, "O 2p": 5, "U 6d": 1, "the rest": 2}}, "structure": {"cell": {"a": 8.675, "b": 6.993, "c": 6.399}, "sites": [["U", "4c", 0.0542, 0.25, 0.1454], ["P", "4c", 0.4023, 0.25, 0.8216], ["O", "4c", 0.0133, 0.25, 0.4954], ["O", "4c", 0.2353, 0.25, 0.893], ["O", "8d", 0.0655, 0.5773, 0.174], ["F", "4c", 0.2952, 0.25, 0.307]], "relaxed_in": "r²SCAN+U (U = 1 eV on uranium)", "starting_structure": "a calculated one from the Open Quantum Materials Database"}, "ground_state": {"method": "r²SCAN+U", "program": "dft", "energy_above_hull_meV_per_atom": 0, "magnetic_order": "antiferromagnetic"}, "notes_on_the_results": {"notes": ["The remaining notes are on the crystal's structure and ground state.", "An order of the f orbitals shifts atoms by up to 0.05 Å, which is averaged out in the structure that is given.", "The electrons with a U may settle in several states, and this is the lowest that a search found in this cell."]}, "run_times": {"this_property": ["r²SCAN+U single point with density of states (28 atoms, 48 k-points, 504-point k-mesh for the density of states, spin-polarised): 4.9 min on 16 vCPUs (AMD EPYC)."]}}